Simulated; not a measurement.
{"formula": "HoMoB4", "space_group": "Pbam", "property": "band gap under pressure", "method": {"name": "r²SCAN, from cells of slightly less and more volume with the shape and atoms relaxed, at 0 K", "program": "our DFT code", "known_error": "In our tests of r²SCAN on nine mostly stiff crystals without moments, the gap's dE/d ln V was on average 1.0 eV from the measured one and its dE/dP 7 meV per GPa, though a soft crystal's error per GPa can be many times that; none of those tests used our PAW files with 4f in the core."}, "notes": ["With 4f held in the core, the band edges are those of the other electrons, and the real crystal may have a 4f level between them.", "The remaining notes are on the crystal's structure and ground state.", "Ho is calculated as trivalent, with its 4f electrons held in the core, so their moment and levels are left out. Its PAW file is pslibrary's, regenerated with an added f projector that was set by agreement with VASP.", "In an intermetallic compound, boride, carbide or silicide of a transition metal, the gap in r²SCAN can be too wide as well as too narrow."], "caution": "Some of these results are doubtful; see the notes after them.", "values": {"gap_slope_with_pressure_meV_per_GPa": -4.8, "gap_slope_with_log_volume_eV": 1.09, "least_direct_gap_slope_with_log_volume_eV": 0.71, "hydrostatic_bulk_modulus_GPa": 225}, "structure": {"cell": {"a": 6.003, "b": 11.597, "c": 3.609}, "sites": [["Ho", "4g", 0.1274, 0.1494, 0], ["Mo", "4g", 0.129, 0.4168, 0], ["B", "4h", 0.0238, 0.6937, 0.5], ["B", "4h", 0.1142, 0.5476, 0.5], ["B", "4h", 0.1333, 0.9682, 0.5], ["B", "4h", 0.2132, 0.8139, 0.5]], "relaxed_in": "r²SCAN", "starting_structure": "a calculated one from the Materials Project"}, "ground_state": {"method": "r²SCAN", "program": "our DFT code", "energy_above_hull_meV_per_atom": 0, "band_gap_eV": 0.31, "magnetic_order_without_4f_moments": "none"}, "notes_on_the_results": {"notes": ["With 1% less and more volume (steps of 0.01 in ln V), and the shape and atoms relaxed, the pressure changes by +2.30 and −2.21 GPa, which is a bulk modulus of 225 GPa. Each 1% of volume changes a by 0.32%, b by 0.32% and c by 0.36%.", "The r²SCAN gap changes by −11 meV when squeezed and by +11 meV when stretched, so dE/d ln V is 1.09 eV and dE/dP is −4.8 meV per GPa.", "The least direct gap changes by −7 meV when squeezed and by +7 meV when stretched, so its dE/d ln V is 0.71 eV and its dE/dP is −3.2 meV per GPa.", "A slope of under 1 eV in the volume is within the method's error, so even its sign is unsure."]}, "run_times": {"this_property": ["Our DFT code, r²SCAN relaxation in a fixed cell, 6 runs (24 atoms, 162 k-points): from 16 s (2 steps) to 28 s (5 steps) on 16 vCPUs (AMD EPYC), summing to 2.0 min.", "Our DFT code, r²SCAN single point with band energies, 3 runs (24 atoms, bands at 41 k-points): from 8 s to 14 s (both of those: 135 k-points) on 16 vCPUs (AMD EPYC), summing to 32 s.", "Together these used 41 vCPU-minutes."]}}